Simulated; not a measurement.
{"formula": "HgZn3Te4", "space_group": "Pmn2_1", "property": "point defect", "of": {"defect": "Zn vacancy", "site": ["Zn", "2a", 0, 0.8273, 0.4953]}, "method": {"name": "HSE06 supercell at one k-point, with the atoms held where r²SCAN+rVV10 left them after a search in PBEsol, and corrected for its size", "program": "VASP 6.6.1, with our DFT code for the band gap and the permittivities, and pydefect 0.10.1 for the correction", "known_error": "This sort of defect wasn't checked systematically, but donors' levels deeper than 0.1 eV were 0.3 eV from measured ones on average, and anion vacancies' 0.5 eV."}, "notes": ["Charges from +4 to −2 were calculated, in a supercell of 48 atoms whose images lie 10.4 Å apart. There, at one mean-value k-point, away from Γ, VASP relaxed 33 defect structures with PBEsol, and then, with r²SCAN+rVV10, the best at each charge that the defect held. A relaxation stops, often at its first step in the second functional, once it is predicted to gain under 4 meV more in the first or 8 meV in the second, and that gain is counted. One that runs out of steps may have up to 50 meV left. The size correction (after Kumagai and Oba) uses a static permittivity of 11.6 to 12.3 by axis. Of two sites it is on the one that is lowest at a charge of −2, by 0.01 eV in PBEsol. Its other charges were started only there, and on another site its levels may differ.", "At a charge of 0 or above, the vacancy's holes can bond the anions around it in many ways. So further starting structures brought those anions together, or moved one towards the empty site. The most promising new structures, if any, were also relaxed in r²SCAN+rVV10, and count where it finds them clearly lower. A still lower one isn't ruled out.", "The remaining notes are on the crystal's structure and ground state.", "Without spin–orbit coupling, a narrow gap in r²SCAN+rVV10 of a compound of Sb, Te, Hg or Tl can be too wide as well as too narrow.", "With spin–orbit coupling a gap in r²SCAN+rVV10 is usually too narrow, so it needn't be nearer the real one than the gap without."], "values": {"host_band_gap_eV": 1.64, "stable_charges": [0, -2], "further_charges_may_be_stable": true, "transition_levels": [{"charges": "0/-2", "above_valence_band_eV": 0.49, "below_conduction_band_eV": 1.16}]}, "structure": {"cell": {"a": 8.719, "b": 7.549, "c": 7.193}, "sites": [["Hg", "2a", 0, 0.1658, 0], ["Zn", "2a", 0, 0.8273, 0.4953], ["Zn", "4b", 0.2496, 0.335, 0.4935], ["Te", "2a", 0, 0.1617, 0.3906], ["Te", "2a", 0, 0.8155, 0.8617], ["Te", "4b", 0.2388, 0.6594, 0.3604]], "relaxed_in": "r²SCAN+rVV10", "starting_structure": "a calculated one from the Alexandria database"}, "ground_state": {"method": "r²SCAN+rVV10", "program": "our DFT code", "energy_above_hull_meV_per_atom": 9, "magnetic_order": "none"}, "notes_on_the_results": {"notes": ["VASP then ran HSE06 on four of the defect's structures and on the perfect cell, with the atoms held. Those are the states that were stable in r²SCAN or might become so, and the hybrid hasn't tested any other charge. The valence-band top is the perfect cell's highest level, moved by r²SCAN's step from its k-point to the true top, and the gap of 1.6 eV is HSE06's by our DFT code. These values leave out spin–orbit coupling, which narrows the ground state's gap by 0.25 eV.", "As the Fermi level rises through the gap, the defect's charge goes from 0 to −2. (0/−2) lies 0.49 eV above the valence-band top and 1.16 eV below the conduction-band bottom. It takes more than one electron at once, but there the charge −1 lies 0.03 eV higher, so near that a negative U isn't shown. No positive state was found to be stable in the gap (though the crossing (+1/0) lies only 0.16 eV inside the valence band).", "Counting from the valence-band top, the study from r²SCAN+rVV10's energies, in the same gap, has (0/−2) at 0.40 eV.", "At a charge of −2, its 4 nearest Te (at first 2.63 Å away) move about 0.2 Å inwards. At a charge of 0, its 4 nearest Te (at first 2.63 Å away) move by 0.1 to 0.5 Å inwards, and two Te have formed a bond of 2.86 Å."]}, "run_times": {"this_property": ["Our DFT code, r²SCAN single point, 2 runs (16 atoms): 12 s (24 k-points) and 52 s (96 k-points) on 4 vCPUs.", "Our DFT code, r²SCAN single point with band energies (16 atoms, 24 k-points, bands at 54 k-points): 18 s on 16 vCPUs (AMD EPYC).", "Our DFT code, r²SCAN single point with band energies, 2 runs (16 atoms): 21 s (54 k-points, bands at 4 k-points) and 34 s (24 k-points, bands at 9 k-points) on 4 vCPUs.", "Our DFT code, HSE06 single point with band energies (16 atoms, 36 k-points, bands at 2 k-points): 2.8 min on 32 vCPUs (AMD EPYC).", "Our DFT code, r²SCAN DFPT Γ-point phonons, permittivity and Born charges with their ground state (16 atoms, 48 k-points, 180-point k-mesh for the density and further k-points of its own for the field's response): 13 min on 16 vCPUs (Intel Xeon).", "pydefect, finite-size charge corrections, 34 runs: 2 to 3 s each on 4 vCPUs (AMD EPYC), summing to 71 s.", "Its runs, timed or not, include those on the perfect crystal, and the semilocal search for the defect's structures."]}}